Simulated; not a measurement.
{"formula": "Mg2HfSnN4", "space_group": "P2/m", "property": "band gap", "method": {"name": "HSE06, without phonons or spin–orbit coupling, but for the values that name the coupling", "program": "dft", "known_error": "In our tests on 150 semiconductors to which it gave 1 to 4 eV, HSE06 missed the measured gap by 0.3 eV on average, and was up to about 1 eV too narrow in ionic ones."}, "notes": ["HSE06's band edges were sought on its k-mesh, at points where the ground state's bands lie at or near their edges, and where its own levels pointed to a narrower gap. So a place that symmetry doesn't fix is usually taken from those bands, and is only rough.", "The change that spin–orbit coupling makes to the gap is from HSE06 made self-consistent with it.", "Coordinates of k are in the reciprocal axes of the conventional cell."], "values": {"band_gap_eV": 2.81, "gap_type": "indirect", "valence_top_at": "near k = (0, 0.12, 0)", "conduction_bottom_at": "zone-boundary point k = (0.5, 0.5, −0.5)", "least_direct_gap_eV": 2.88, "least_direct_gap_at": "Γ", "band_gap_with_spin_orbit_eV": 2.81, "gap_type_with_spin_orbit": "indirect, but nearly direct", "least_direct_gap_with_spin_orbit_eV": 2.84}, "structure": {"cell": {"a": 5.483, "b": 3.174, "c": 5.492, "beta": 109.88}, "sites": [["Mg", "1a", 0, 0, 0], ["Mg", "1e", 0.5, 0.5, 0], ["Hf", "1f", 0, 0.5, 0.5], ["Sn", "1g", 0.5, 0, 0.5], ["N", "2m", 0.2412, 0, 0.7411], ["N", "2n", 0.2554, 0.5, 0.2601]], "relaxed_in": "r²SCAN", "starting_structure": "a calculated one from the Alexandria database"}, "ground_state": {"method": "r²SCAN", "program": "dft", "energy_above_hull_meV_per_atom": 82, "band_gap_eV": 2.14, "band_gap_with_spin_orbit_eV": 2.14, "magnetic_order": "none"}, "run_times": {"this_property": ["HSE06 single point with band energies, 2 runs (8 atoms): 10 s (48 k-points, bands at 2 k-points) and 12 s (112 k-points, bands at 6 k-points) on 16 vCPUs (AMD EPYC).", "HSE06+SOC single point with band energies (8 atoms, 48 k-points, bands at 2 k-points): 30 s on 16 vCPUs (AMD EPYC).", "Together these used 14 vCPU-minutes."]}}